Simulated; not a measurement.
{"material": "amorphous SiO₂/largely crystalline HfO₂ with an oxide layer of 50% Ce and 50% In", "family": "dipole layers between amorphous silica and largely crystalline hafnia", "design": {"dopant": "Ce", "codopant": "In", "share": 50}, "added_cations_1e14_per_cm2": {"Ce": 3.63, "In": 3.63}, "method": "Learned potentials made this structure. NEP89 quenched the two films, and PET-MAD relaxed them, and then, with every mass set to 25 u, melted the middle of the stack at 5000 K, held it at 3200 K for 4.5 ps, cooled it to 1400 K in 9 ps and then to 100 K, and relaxed it. r²SCAN at 500 eV (PAW, Γ point, dipole correction) then relaxed it for up to 12 steps, towards 0.12 eV/Å. Atoms tagged 0 stayed where the potentials put them, and those tagged 2 moved as one body. The undoped stacks' and crystalline oxides' values were calculated beforehand in the DFT code, with the same PAW files. A threshold shift is the vacuum step of a blank, which is the same stack with a layer of HfO₂, less this stack's.", "check_against_measurements": "This method missed its check: for six elements, differences between mean shifts were 0.32 V off, where 0.25 was allowed and predicting no change gives 0.44. That supports a large change's direction, and not its size. The other quantities are unchecked. No measured shift was compared for Ce. No measured shift was compared for In.", "limits": "There is no silicon channel, gate metal or fixed charge, and the layer was put at the interface by hand. The potentials have no explicit long-range electrostatics. PET-MAD's energies favour large dipoles more than r²SCAN's do, so it probably exaggerates differences between layers. The slab's free faces can set its gap. The melt's height is fixed by an assumed volume for each oxide, which the added thickness mostly repeats.", "note": "This is one small glass. Its step scatters from glass to glass by 0.6 to 1.2 V, depending on the layer, so only the mean of many is a prediction. A state's shares are as the DFT code divides it among the atoms, and another division would give other shares.", "zero_of_the_shifts": "The blank only adds HfO₂ to HfO₂, which should shift nothing, yet its vacuum step lies 0.26 ± 0.05 V from that of the stack with no layer, for an unknown cause. So the zero of these shifts is unsure by about that much, and those from the blank were mostly more negative than the measured ones.", "threshold_shift_of_all_cells_V": {"mean": -0.339, "standard_error": 0.061, "cells": 121, "mean_from_the_stack_with_no_layer": -0.083}, "r2SCAN": {"vacuum_step_hafnia_less_silica_eV": -1.505, "slab_gap_eV": 1.586, "highest_filled_state_shares": {"O": 0.91, "Si": 0.0, "Hf": 0.02, "Ce": 0.05, "In": 0.01}, "lowest_empty_state_shares": {"O": 0.04, "Si": 0.0, "Hf": 0.0, "Ce": 0.96, "In": 0.0}, "threshold_shift_V": -0.117, "largest_force_left_eV_per_angstrom": 0.067, "dopants": {"Ce": {"effective_coordination_number": 5.35, "oxygen_bond_angstrom": 2.245, "share_of_its_oxygens_on_Si": 0.43, "share_of_its_oxygens_on_Hf": 0.57}, "In": {"effective_coordination_number": 4.57, "oxygen_bond_angstrom": 2.105, "share_of_its_oxygens_on_Si": 0.33, "share_of_its_oxygens_on_Hf": 0.56}}, "Si_O_Si_bridges": 40, "oxygens_on_one_Si": 16, "O_O_bonds": 0}, "structure_from_the_learned_potentials": {"cell_angstrom": [10.5, 10.5, 29.0], "elements": "O Si O Si O O O Si Si Si Si O O O O O O O Si O O O O O O O O Si Si O O O Si Si Si Si O O O O O Si O Si Si O O Si O O O Si Si Si O O Si O O O O O O O O O O Si Si O O Si O O O O Hf O Hf O Hf O O O O O O O Hf O O O O Hf O Hf Hf Hf Hf Hf O O O O O O O O Hf Hf O O O O O O O O Hf Hf O O Hf O Hf O O Hf O Hf O Hf O O Hf O Hf O Hf Hf O Hf O O O Ce O O O O In O In In O O Ce O Ce O O O Ce O In O", "tags": "1110001101110111100011001101110100101100111100011110000000010000010000011221121111111212211212212211222212111121112221121222222221121121221211221111111111111111111111", "positions_angstrom": [[6.233, 3.59, 12.092], [6.862, 10.003, 18.275], [6.746, 2.455, 9.812], [8.991, 2.382, 6.294], [5.299, 9.043, 7.193], [9.316, 6.219, 5.208], [6.944, 8.377, 18.264], [8.764, 0.337, 11.32], [4.609, 7.704, 7.776], [0.885, 5.511, 10.112], [3.703, 1.601, 12.151], [1.765, 10.07, 9.856], [9.418, 9.768, 7.556], [7.968, 1.605, 12.016], [7.297, 5.527, 9.98], [2.025, 6.714, 9.976], [4.168, 5.232, 9.624], [3.86, 3.095, 8.082], [1.38, 1.75, 6.653], [6.755, 5.609, 5.201], [3.263, 0.421, 13.178], [4.448, 7.769, 9.376], [10.026, 8.776, 5.207], [5.055, 3.831, 5.942], [5.291, 1.289, 11.773], [8.767, 0.755, 9.738], [8.08, 2.36, 7.648], [3.639, 6.663, 10.265], [10.261, 5.193, 13.03], [10.062, 6.35, 14.221], [10.437, 7.407, 7.406], [7.398, 7.007, 13.391], [5.292, 5.45, 5.874], [2.692, 6.386, 6.225], [2.608, 0.819, 9.356], [8.342, 5.941, 8.834], [4.199, 6.784, 11.768], [9.912, 5.642, 9.435], [0.071, 2.704, 6.566], [8.96, 0.892, 5.59], [1.76, 4.245, 9.529], [10.354, 3.156, 15.104], [0.663, 5.456, 11.736], [0.716, 9.441, 10.887], [9.948, 10.167, 6.057], [8.339, 5.241, 7.393], [8.464, 3.611, 5.375], [7.609, 1.46, 8.874], [10.338, 0.107, 11.648], [1.534, 8.624, 12.001], [2.954, 1.695, 10.696], [4.161, 2.634, 6.559], [5.199, 0.071, 7.708], [8.218, 5.172, 5.774], [0.951, 0.298, 6.055], [2.693, 2.35, 5.888], [10.4, 7.28, 5.775], [2.547, 5.174, 7.318], [3.906, 0.121, 8.686], [10.238, 8.6, 9.876], [8.208, 7.57, 8.675], [5.4, 6.366, 7.241], [3.919, 6.022, 5.191], [6.625, 0.3, 8.416], [1.715, 1.569, 8.216], [3.671, 3.018, 12.992], [4.995, 1.237, 6.582], [9.597, 8.398, 8.406], [3.162, 4.442, 8.646], [3.12, 7.67, 7.119], [1.366, 6.71, 5.373], [6.582, 2.197, 11.385], [6.297, 4.814, 14.286], [1.748, 9.725, 23.805], [1.75, 6.227, 23.809], [5.391, 4.632, 18.066], [1.341, 9.952, 18.471], [1.747, 2.724, 23.805], [8.025, 5.544, 14.806], [7.917, 6.004, 19.356], [3.181, 7.22, 16.231], [2.774, 6.26, 19.901], [0.248, 2.745, 20.094], [2.503, 4.246, 18.488], [8.006, 2.908, 19.511], [4.154, 4.477, 21.796], [1.191, 3.092, 16.083], [9.403, 4.483, 21.794], [2.899, 7.976, 23.381], [10.096, 7.563, 17.839], [1.84, 8.004, 14.769], [9.407, 7.975, 21.796], [6.312, 1.007, 14.59], [2.896, 0.975, 23.378], [6.674, 0.978, 21.992], [9.121, 4.437, 19.725], [0.313, 9.725, 22.276], [5.564, 6.227, 22.28], [3.87, 7.951, 19.655], [6.361, 6.33, 18.042], [9.4, 0.982, 21.793], [1.428, 4.477, 21.991], [9.44, 9.729, 23.744], [9.438, 2.729, 23.745], [10.353, 1.117, 17.881], [9.441, 6.227, 23.751], [9.097, 4.008, 15.574], [5.327, 8.996, 13.446], [1.213, 6.128, 18.564], [4.19, 4.586, 19.603], [6.678, 4.478, 21.99], [10.47, 6.258, 20.175], [4.134, 2.561, 15.593], [9.043, 9.06, 14.976], [4.15, 0.976, 21.795], [7.001, 6.226, 23.808], [4.191, 9.728, 23.753], [2.216, 8.075, 18.15], [9.477, 0.21, 16.098], [8.145, 0.977, 23.377], [5.417, 0.278, 18.007], [4.191, 6.224, 23.749], [8.15, 7.976, 23.38], [1.433, 7.976, 21.989], [2.896, 4.474, 23.379], [6.997, 2.729, 23.806], [6.681, 7.975, 21.991], [5.56, 2.728, 22.279], [6.999, 9.725, 23.806], [0.139, 7.708, 15.696], [5.271, 9.612, 20.205], [5.561, 9.726, 22.28], [4.813, 2.676, 20.093], [5.325, 6.332, 20.124], [0.311, 2.727, 22.276], [2.536, 1.215, 18.348], [8.148, 4.477, 23.379], [1.425, 0.976, 21.989], [1.146, 2.827, 18.181], [0.313, 6.228, 22.28], [3.929, 9.038, 15.662], [4.199, 0.769, 19.66], [4.156, 7.982, 21.798], [4.187, 2.726, 23.748], [1.379, 6.232, 16.531], [8.918, 8.007, 19.548], [7.948, 9.531, 11.732], [3.633, 5.743, 15.047], [7.811, 10.206, 19.592], [2.809, 9.749, 19.888], [2.76, 3.936, 14.766], [8.736, 4.793, 12.773], [5.663, 2.937, 14.101], [9.147, 1.231, 19.696], [7.544, 6.399, 16.464], [0.605, 3.956, 13.825], [4.649, 0.456, 15.672], [0.036, 9.732, 19.977], [6.531, 5.74, 11.956], [10.404, 4.496, 18.181], [4.567, 7.303, 17.773], [9.895, 1.642, 14.829], [3.36, 8.631, 13.154], [0.607, 9.611, 16.522], [7.375, 9.09, 13.61], [7.752, 0.112, 17.045]]}, "structure_after_r2SCAN": {"cell_angstrom": [10.5, 10.5, 29.0], "elements": "O Si O Si O O O Si Si Si Si O O O O O O O Si O O O O O O O O Si Si O O O Si Si Si Si O O O O O Si O Si Si O O Si O O O Si Si Si O O Si O O O O O O O O O O Si Si O O Si O O O O Hf O Hf O Hf O O O O O O O Hf O O O O Hf O Hf Hf Hf Hf Hf O O O O O O O O Hf Hf O O O O O O O O Hf Hf O O Hf O Hf O O Hf O Hf O Hf O O Hf O Hf O Hf Hf O Hf O O O Ce O O O O In O In In O O Ce O Ce O O O Ce O In O", "tags": "1110001101110111100011001101110100101100111100011110000000010000010000011221121111111212211212212211222212111121112221121222222221121121221211221111111111111111111111", "positions_angstrom": [[6.106, 3.414, 12.169], [6.371, 9.735, 18.208], [6.719, 2.39, 9.886], [8.991, 2.382, 6.294], [5.299, 9.043, 7.193], [9.316, 6.219, 5.208], [6.48, 8.116, 18.276], [8.728, 0.25, 11.247], [4.609, 7.704, 7.776], [0.845, 5.464, 10.133], [3.59, 1.52, 12.096], [1.764, 10.046, 9.87], [9.418, 9.768, 7.556], [7.864, 1.401, 12.046], [7.231, 5.467, 9.884], [1.963, 6.692, 10.021], [4.13, 5.246, 9.671], [3.86, 3.095, 8.082], [1.38, 1.75, 6.653], [6.755, 5.609, 5.201], [3.077, 0.269, 13.0], [4.409, 7.763, 9.376], [10.026, 8.776, 5.207], [5.055, 3.831, 5.942], [5.171, 1.144, 11.756], [8.798, 0.795, 9.714], [8.08, 2.36, 7.648], [3.574, 6.692, 10.279], [10.021, 5.064, 12.955], [9.772, 6.219, 14.14], [10.437, 7.407, 7.406], [7.167, 6.905, 13.225], [5.292, 5.45, 5.874], [2.692, 6.386, 6.225], [2.59, 0.797, 9.335], [8.342, 5.941, 8.834], [4.128, 6.866, 11.783], [9.883, 5.627, 9.444], [0.071, 2.704, 6.566], [8.96, 0.892, 5.59], [1.75, 4.235, 9.522], [9.964, 2.986, 14.989], [0.537, 5.357, 11.745], [0.696, 9.414, 10.876], [9.948, 10.167, 6.057], [8.339, 5.241, 7.393], [8.464, 3.611, 5.375], [7.597, 1.472, 8.881], [10.286, 0.036, 11.656], [1.486, 8.545, 11.971], [2.896, 1.718, 10.637], [4.161, 2.634, 6.559], [5.199, 0.071, 7.708], [8.218, 5.172, 5.774], [0.951, 0.298, 6.055], [2.693, 2.35, 5.888], [10.4, 7.28, 5.775], [2.547, 5.174, 7.318], [3.906, 0.121, 8.686], [10.237, 8.576, 9.866], [8.208, 7.57, 8.675], [5.4, 6.366, 7.241], [3.919, 6.022, 5.191], [6.625, 0.3, 8.416], [1.715, 1.569, 8.216], [3.475, 2.902, 12.975], [4.995, 1.237, 6.582], [9.597, 8.398, 8.406], [3.162, 4.442, 8.646], [3.12, 7.67, 7.119], [1.366, 6.71, 5.373], [6.49, 2.041, 11.446], [5.981, 4.881, 14.166], [1.247, 9.521, 23.735], [1.248, 6.024, 23.74], [4.898, 4.42, 17.981], [0.881, 9.748, 18.414], [1.246, 2.521, 23.736], [7.728, 5.502, 14.738], [7.455, 5.8, 19.304], [2.83, 7.044, 16.179], [2.3, 6.076, 19.8], [-0.256, 2.564, 20.029], [2.012, 4.03, 18.441], [7.511, 2.734, 19.399], [3.652, 4.274, 21.726], [0.755, 2.908, 16.036], [8.902, 4.279, 21.725], [2.398, 7.772, 23.311], [9.698, 7.434, 17.778], [1.544, 7.87, 14.696], [8.906, 7.771, 21.726], [6.387, 1.249, 14.652], [2.394, 0.772, 23.308], [6.173, 0.774, 21.922], [8.649, 4.238, 19.655], [-0.188, 9.522, 22.206], [5.063, 6.023, 22.21], [3.422, 7.753, 19.582], [5.92, 6.086, 17.984], [8.899, 0.778, 21.723], [0.927, 4.274, 21.921], [8.938, 9.526, 23.674], [8.936, 2.526, 23.676], [9.788, 0.945, 17.793], [8.94, 6.023, 23.682], [8.702, 3.866, 15.406], [5.322, 9.263, 13.728], [0.751, 5.929, 18.474], [3.712, 4.371, 19.528], [6.177, 4.275, 21.92], [10.0, 6.064, 20.097], [3.866, 2.223, 15.538], [8.769, 8.902, 14.842], [3.648, 0.773, 21.726], [6.499, 6.023, 23.739], [3.689, 9.524, 23.684], [1.81, 7.911, 18.037], [9.002, 0.062, 16.014], [7.644, 0.774, 23.308], [4.953, 0.047, 17.952], [3.689, 6.021, 23.679], [7.648, 7.772, 23.31], [0.932, 7.773, 21.92], [2.395, 4.271, 23.31], [6.496, 2.525, 23.737], [6.179, 7.772, 21.922], [5.059, 2.524, 22.21], [6.498, 9.522, 23.736], [-0.156, 7.61, 15.607], [4.808, 9.41, 20.133], [5.06, 9.522, 22.211], [4.336, 2.472, 20.023], [4.85, 6.11, 20.052], [-0.191, 2.524, 22.207], [1.988, 1.043, 18.396], [7.646, 4.274, 23.309], [0.923, 0.773, 21.919], [0.649, 2.632, 18.121], [-0.189, 6.024, 22.21], [3.635, 8.851, 15.551], [3.716, 0.575, 19.581], [3.654, 7.779, 21.729], [3.686, 2.523, 23.678], [0.99, 6.083, 16.455], [8.476, 7.806, 19.482], [7.917, 9.387, 11.482], [3.27, 5.465, 15.114], [7.366, 10.014, 19.456], [2.345, 9.532, 19.825], [2.448, 3.612, 14.829], [8.497, 4.711, 12.603], [5.353, 2.984, 14.198], [8.648, 1.059, 19.638], [7.15, 6.196, 16.428], [0.271, 3.772, 13.749], [4.866, 0.169, 15.503], [-0.442, 9.54, 19.908], [6.381, 5.54, 11.815], [9.924, 4.317, 18.098], [4.169, 7.124, 17.719], [9.524, 1.458, 14.751], [3.195, 8.594, 13.222], [0.175, 9.508, 16.447], [7.286, 8.951, 13.334], [7.166, -0.288, 16.838]]}, "run_times": ["melt and quench of 2 cells with the learned potential PET-MAD, 64 runs (166 atoms): 2,064 to 6,425 s each on 4 vCPUs (AMD EPYC, Intel Xeon).", "r²SCAN relaxation, 127 runs (166 atoms): 439 to 4,465 s each on 16 vCPUs (AMD EPYC, Intel Xeon).", "HSE06 single point, 4 runs (166 atoms): 802 to 1,595 s each on 16 vCPUs (AMD EPYC, Intel Xeon).", "r²SCAN relaxation, with no result as it passed its time limit: 21,604 s on 16 vCPUs (AMD EPYC)."]}